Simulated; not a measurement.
{"material": "Zn0.67Mg0.33O with Li on 4.17% of the cation sites and compensating vacancies on 2.08% of the O sites, stress-free", "wanted": "its permittivity, stiffness and piezoelectric constants", "series": ["Zn0.67Mg0.33O with 2n Li on cation sites and n anion vacancies, in a cell of 48 formula units, stress-free: the number n changes"], "method": "Plane-wave PAW DFT in our DFT code, at 0 K, in a neutral periodic cell of 48 formula units, Zn30Mg16Li2O47, with a smooth cutoff centred at 570 eV (510 in HSE06). Structures were searched with the learned potential PET-MAD, and relaxed on the forces of r²SCAN+rVV10. The cations are in one fixed quasi-random arrangement. Vacancies and guest anions are on the lowest sites that a search of the stress-free phase found. The cell's a and c are relaxed, and it keeps its hexagonal shape. Values in r²SCAN, PBEsol, LDA and HSE06 are each relaxed again in that functional, on its own lattice. Gaps are between the last filled and the first empty level on four k-points that include Γ, after a search for lower electronic states. Optical permittivities and Born charges are by perturbation theory, on k-points that our DFT code refines. The ions' harmonic response, the stiffness and the Berry phases are by finite differences on a shifted 2×2×2 k-mesh, and in HSE06 on those four points.", "definitions": "Permittivities are relative and at fixed strain, stiffnesses are at fixed field, and piezoelectric constants are the proper ones. All are those of one domain, with no part from moving walls, hopping defects or a change of phase. Axis 3 is c, from a cation to the anion that it bonds along c, and the tensors are averaged about it. d33f = e33/C33 and e31f = e31 − e33·C13/C33 are a clamped film's, kt² = e33²/(e33² + ε₀·ε33·C33), and the sound speed is the longitudinal one at open circuit. The effective polar frequency is that at which one vibration with all the Born charges' strength would give the ions' part of the permittivity. The shifts are means along axis 3, for a field or a strain along it, and linearity is tested only there. Coordinations are Hoppe's effective ones.", "known_errors": ["Mean errors of r²SCAN+rVV10 against measurements at room temperature, with marks that were set beforehand: undoped wurtzites' stiffness, 5% on 15 values (mark 10%); undoped wurtzites' piezoelectric constants, 17% on 6 values (mark 20%); undoped wurtzites' static permittivity, 8% on 5 values (mark 15%); d33 in wurtzite alloys other than AlScN, 57% on 4 values (mark 30%), which misses; their gain in d33, 37% on 6 changes with doping (mark 50%); wurtzites' optical permittivity, 12% on 11 values (mark 10%) and 37% on 5 changes with doping (mark 50%), which misses.", "For ZnO and its alloys alone, the sizes were off by these amounts: static permittivity +12 to +18% (2 values); constants e +9 to +43% (3 values); constants d +71 to +122% (2 values); stiffness −19 to +14% (5 values); optical permittivity +13 to +20% (7 values).", "Most alloys' measured values are films' or resonators', and laboratories differ by up to about half, so that error may not all be the method's. Strained films, GaN's piezoelectric constants and hosts other than AlN, GaN and ZnO weren't checked against measurements.", "Against denser k-meshes, in three alloys, the semilocal permittivities, stiffnesses and e33 moved by 0.2% at most, and the shears' e by under 2%.", "In 8 polar cells VASP, along our DFT code's patterns of shifts, differed on average by 12.6% in the ions' part of ε33, 1.2% in e33 and 0.3% in C33.", "In 12 nitride alloys, the standard deviation between two or three quasi-random arrangements was 0 to 8% in e33, 1 to 12% in d33f and 0 to 5% in ε33."], "phases": {"wurtzite": {"static_permittivity_33": {"r²SCAN+rVV10": 8.31, "r²SCAN": 8.37, "PBEsol": 9.03, "LDA": 8.54, "HSE06": 8.08}, "static_permittivity_11": {"r²SCAN+rVV10": 7.08, "r²SCAN": 7.15, "PBEsol": 7.76, "LDA": 7.37, "HSE06": 6.87}, "optical_permittivity_33": {"r²SCAN+rVV10": 3.66, "r²SCAN": 3.63, "PBEsol": 4.09, "LDA": 4.0, "HSE06": 3.32}, "optical_permittivity_11": {"r²SCAN+rVV10": 3.59, "r²SCAN": 3.56, "PBEsol": 4.0, "LDA": 3.92, "HSE06": 3.26}, "e33_C_per_m2": {"r²SCAN+rVV10": 1.49, "r²SCAN": 1.43, "PBEsol": 1.42, "LDA": 1.49, "HSE06": 1.35}, "e31_C_per_m2": {"r²SCAN+rVV10": -0.63, "r²SCAN": -0.6, "PBEsol": -0.61, "LDA": -0.64, "HSE06": -0.55}, "e15_C_per_m2": {"r²SCAN+rVV10": -0.45, "r²SCAN": -0.43, "PBEsol": -0.44, "LDA": -0.47, "HSE06": -0.4}, "d33_pm_per_V": {"r²SCAN+rVV10": 17.7, "r²SCAN": 16.1, "PBEsol": 16.9, "LDA": 17.0, "HSE06": 14.0}, "d31_pm_per_V": {"r²SCAN+rVV10": -7.9, "r²SCAN": -7.2, "PBEsol": -7.6, "LDA": -7.7, "HSE06": -6.2}, "d15_pm_per_V": {"r²SCAN+rVV10": -11.2, "r²SCAN": -10.4, "PBEsol": -11.4, "LDA": -11.7, "HSE06": -8.9}, "d33f_pm_per_V": {"r²SCAN+rVV10": 8.54, "r²SCAN": 8.14, "PBEsol": 8.38, "LDA": 8.14, "HSE06": 7.56}, "e31f_C_per_m2": {"r²SCAN+rVV10": -1.49, "r²SCAN": -1.39, "PBEsol": -1.4, "LDA": -1.5, "HSE06": -1.25}, "thickness_coupling_kt2_percent": {"r²SCAN+rVV10": 14.8, "r²SCAN": 13.6, "PBEsol": 12.9, "LDA": 13.8, "HSE06": 12.4}, "C33_GPa": {"r²SCAN+rVV10": 175, "r²SCAN": 176, "PBEsol": 169, "LDA": 183, "HSE06": 178}, "C11_GPa": {"r²SCAN+rVV10": 192, "r²SCAN": 191, "PBEsol": 182, "LDA": 197, "HSE06": 194}, "C12_GPa": {"r²SCAN+rVV10": 114, "r²SCAN": 110, "PBEsol": 106, "LDA": 118, "HSE06": 105}, "C13_GPa": {"r²SCAN+rVV10": 101, "r²SCAN": 97, "PBEsol": 94, "LDA": 105, "HSE06": 92}, "C44_GPa": {"r²SCAN+rVV10": 41, "r²SCAN": 42, "PBEsol": 39, "LDA": 40, "HSE06": 45}, "sound_speed_along_c_km_per_s": {"r²SCAN+rVV10": 6.68, "r²SCAN": 6.68, "PBEsol": 6.54, "LDA": 6.71, "HSE06": 6.7}, "gap_eV": {"r²SCAN+rVV10": 1.93, "r²SCAN": 1.99, "PBEsol": 1.46, "LDA": 1.55, "HSE06": 3.22}, "lattice_constants_A": {"r²SCAN+rVV10": [3.246, 5.147], "r²SCAN": [3.255, 5.163], "PBEsol": [3.253, 5.169], "LDA": [3.212, 5.106], "HSE06": [3.263, 5.174]}, "what_explains_them_in_r²SCAN+rVV10": {"c_over_a": 1.585, "mean_u": 0.386, "least_and_most_buckling_of_a_column_A": [0.19, 0.65], "volume_per_cation_site_A3": 23.48, "density_g_per_cm3": 4.59, "by_element": {"Zn": {"coordination": 3.9, "bond_A": 1.963, "bader_charge_e": 1.27, "born_charge_11_33_e": [1.98, 2.04], "shift_against_O_pm_per_MV_per_cm": 0.33, "shift_against_O_pm_per_percent_of_strain": 1.44}, "Mg": {"coordination": 4.0, "bond_A": 1.962, "bader_charge_e": 1.73, "born_charge_11_33_e": [1.88, 1.94], "shift_against_O_pm_per_MV_per_cm": 0.28, "shift_against_O_pm_per_percent_of_strain": 1.45}, "Li": {"coordination": 3.4, "bond_A": 1.933, "bader_charge_e": 0.89, "born_charge_11_33_e": [0.99, 1.04], "shift_against_O_pm_per_MV_per_cm": 0.18, "shift_against_O_pm_per_percent_of_strain": 0.69}, "O": {"coordination": 4.0, "bond_A": 1.963, "bader_charge_e": -1.44, "born_charge_11_33_e": [-1.95, -2.01]}}, "vacancies'_and_guest_anions'_sites": [{"what": "anion vacancy", "bonded_sites": ["Li", "Zn", "Zn", "Zn"], "nearest_dopant_A": 2.0}], "effective_polar_frequency_11_33_per_cm": [443, 396], "ions'_part_of_the_permittivity_33": {"linear": 4.65, "between fields of ±1 MV/cm": 4.65}, "with_the_ions_clamped": {"e33_C_per_m2": -0.42, "C33_GPa": 279}, "ions'_part_of_e33_C_per_m2": {"linear": 1.91, "between strains of ±0.5%": 1.91}}}}, "changes": {"from": "ZnO with Mg on 33.3% of the cation sites, stress-free", "the wurtzite phase's static permittivity along c": {"r²SCAN+rVV10": 0.09, "r²SCAN": 0.05, "PBEsol": 0.01, "LDA": 0.05, "HSE06": 0.02, "methods_agree_on_the_sign": "too close to tell"}, "the wurtzite phase's e33, in C/m²": {"r²SCAN+rVV10": 0.04, "r²SCAN": 0.04, "PBEsol": 0.04, "LDA": 0.04, "HSE06": 0.04, "methods_agree_on_the_sign": "yes"}, "the wurtzite phase's d33 with its plane clamped, in pm/V": {"r²SCAN+rVV10": 1.19, "r²SCAN": 1.1, "PBEsol": 1.12, "LDA": 1.12, "HSE06": 0.91, "methods_agree_on_the_sign": "yes"}, "the wurtzite phase's thickness coupling kt², in %": {"r²SCAN+rVV10": 2.0, "r²SCAN": 1.9, "PBEsol": 1.7, "LDA": 1.9, "HSE06": 1.5, "methods_agree_on_the_sign": "yes"}, "the wurtzite phase's C33, in GPa": {"r²SCAN+rVV10": -22, "r²SCAN": -21, "PBEsol": -21, "LDA": -23, "HSE06": -20, "methods_agree_on_the_sign": "yes"}}, "r²SCAN+rVV10_structure_of_the_wurtzite_phase": {"cell_A": [[9.739, 0.0, 0.0], [0.0, 11.245, 0.0], [0.0, 0.0, 10.293]], "fractional_positions": {"Zn": "0.9992 0.9984 0.9999; 0.1670 0.2439 0.0033; 0.9976 0.1643 0.2499; 0.9995 0.0004 0.4982; 0.1640 0.2512 0.4989; 0.9951 0.1686 0.7495; 0.2020 0.3999 0.7701; 0.1646 0.9129 0.2511; 0.9967 0.5035 0.4337; 0.9989 0.7043 0.7616; 0.1686 0.9204 0.7510; 0.3349 0.1647 0.2541; 0.5024 0.4154 0.2545; 0.5015 0.2502 0.5018; 0.3408 0.5036 0.0069; 0.4993 0.7508 0.0021; 0.5013 0.9147 0.2496; 0.5007 0.7487 0.5003; 0.5002 0.9142 0.7518; 0.8321 0.2501 0.9964; 0.6658 0.1635 0.2504; 0.6658 0.9995 0.4992; 0.8321 0.2516 0.5040; 0.6673 0.1697 0.7496; 0.6659 0.4993 0.9974; 0.8333 0.9116 0.2494; 0.6713 0.5001 0.5047; 0.8314 0.7491 0.4954; 0.6665 0.6643 0.7513; 0.8304 0.9230 0.7491", "Mg": "0.1705 0.4127 0.2445; 0.9977 0.5015 0.0107; 0.1661 0.7499 0.0075; 0.1641 0.7508 0.4966; 0.3315 0.9997 0.0022; 0.4991 0.2512 0.0000; 0.3336 0.9989 0.4979; 0.3352 0.1624 0.7485; 0.5065 0.4192 0.7464; 0.3323 0.6684 0.2530; 0.3319 0.5000 0.4995; 0.3337 0.6672 0.7521; 0.6681 0.9999 0.9987; 0.8270 0.4120 0.2395; 0.8324 0.7500 0.0037; 0.6683 0.6663 0.2485", "Li": "0.9984 0.6748 0.2492; 0.8072 0.4035 0.7665", "O": "0.9994 0.9988 0.1917; 0.1676 0.2461 0.1935; 0.9987 0.1677 0.4426; 0.1679 0.4163 0.4385; 0.0008 0.0006 0.6918; 0.1674 0.2500 0.6934; 0.0005 0.1653 0.9413; 0.1661 0.4179 0.9505; 0.9999 0.4954 0.2037; 0.1685 0.7492 0.1948; 0.9988 0.6688 0.4477; 0.1667 0.9176 0.4441; 0.1692 0.7506 0.6904; 0.0003 0.6656 0.9418; 0.1669 0.9145 0.9423; 0.3332 0.9994 0.1934; 0.4991 0.2497 0.1915; 0.3329 0.1669 0.4468; 0.5000 0.4175 0.4473; 0.3347 0.9987 0.6895; 0.4972 0.2520 0.6949; 0.3340 0.1656 0.9397; 0.4979 0.4162 0.9375; 0.3353 0.5003 0.1971; 0.4995 0.7480 0.1937; 0.3314 0.6660 0.4451; 0.4995 0.9158 0.4423; 0.3335 0.5007 0.6921; 0.4994 0.7486 0.6932; 0.3309 0.6674 0.9425; 0.4989 0.9181 0.9438; 0.6666 0.9985 0.1897; 0.8316 0.2452 0.1894; 0.6661 0.1666 0.4425; 0.8296 0.4138 0.4330; 0.6634 0.0020 0.6923; 0.8328 0.2522 0.6932; 0.6640 0.1662 0.9421; 0.8359 0.4181 0.9483; 0.6633 0.5000 0.1901; 0.8311 0.7490 0.1906; 0.6654 0.6653 0.4402; 0.8325 0.9175 0.4428; 0.6713 0.5008 0.6936; 0.8299 0.7535 0.6910; 0.6662 0.6679 0.9435; 0.8332 0.9150 0.9404"}}, "run_times": ["one phase's search with PET-MAD, and its r²SCAN+rVV10 relaxations in our DFT code, 2 runs (95 atoms): 319 to 383 s each on 8 vCPUs (Intel Xeon).", "r²SCAN+rVV10 relaxations and responses to fields and strains, for 1 phase, in our DFT code (95 atoms): 5,507 s on 16 vCPUs (Intel Xeon).", "the phases relaxed again in r²SCAN, in our DFT code, with steps from PET-MAD (95 atoms): 119 s on 8 vCPUs (Intel Xeon).", "r²SCAN relaxations and responses to fields and strains, for 1 phase, in our DFT code (95 atoms): 1,901 s on 16 vCPUs (AMD EPYC).", "the phases relaxed again in PBEsol, in our DFT code, with steps from PET-MAD (95 atoms): 46 s on 8 vCPUs (Intel Xeon).", "PBEsol relaxations and responses to fields and strains, for 1 phase, in our DFT code (95 atoms): 2,226 s on 16 vCPUs (AMD EPYC).", "the phases relaxed again in LDA, in our DFT code, with steps from PET-MAD (95 atoms): 63 s on 8 vCPUs (Intel Xeon).", "LDA relaxations and responses to fields and strains, for 1 phase, in our DFT code (95 atoms): 2,948 s on 16 vCPUs (Intel Xeon).", "HSE06 relaxations and responses to fields and strains, for 1 phase, in our DFT code (95 atoms): 13,290 s on 16 vCPUs (Intel Xeon)."]}